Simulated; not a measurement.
{"material": "Ni₃In", "family": "alloyed compounds of solder joints and wire bonds", "design": {"compound": "Ni3In", "pad_additive": "none", "pad_percent": 10, "solder_additive": "none", "solder_percent": 10}, "formula": "Ni3In", "started_from": "a structure of the plain compound from a list of calculated crystals, which a learned potential may have relaxed", "space_group_of_that_start": "P6_3/mmc", "method": "r²SCAN, at 0 K, with the cell and atoms relaxed and without spin–orbit coupling", "check_against_measurements": {"summary": "For plain compounds the change of volume passed its check against diffraction, where differences between two missed by 1.6 percentage points (root mean square, 106 crystals), or 2.1 for those of Fe and Co (19). So did an additive's effect on it in alloys without Fe or Co, missing by 0.8 in 10 series. The heat was compared with calorimetry on 52 crystals, and on 11 additions, whose effects it missed by 3.7 kJ for each mole of atoms, against a bar of 2.5, and the energy above rivals is unchecked.", "properties": {"change of volume": {"bar": "missed, with an error in an additive's effect of 1.01 percentage points in alloys with Fe or Co, the only ones that missed, against a bar of 1 and 1.7 for predicting no change", "least_change_taken_as_resolved": "2.2 percentage points"}, "heat of reaction": {"bar": "missed, with an error in a change of 11 kJ for each mole of atoms, against a bar of 8 and 27 for predicting no change", "least_change_taken_as_resolved": "11.1 kJ/mol of atoms"}}}, "warnings": "The compound is in the lowest of the ordered structures that were tried, which isn't always the one that is known, and it may form only when hot or under pressure. Most measured compounds of Cu, Ni, Fe and Co give out more heat than is calculated, so a positive heat needn't mean that one doesn't form. The rivals are the elements and a list of binary compounds, calculated in the same way, with no solid solutions or ternary compounds. Phonons aren't tested.", "volume_change_on_forming_from_the_solid_elements_percent": -12.37, "heat_of_formation_kJ_per_mole_of_atoms": -5.56, "energy_above_its_rivals_kJ_per_mole_of_atoms": 5.17, "rivals_lowest_mixture_by_shares_of_the_atoms": {"Ni": 0.5, "NiIn": 0.5}, "largest_move_of_an_atom_on_relaxing_angstrom": 0.01, "largest_strain_of_the_cells_shape_percent": 0.0, "passes_the_test_of_stability": true, "test_of_stability": "On relaxing, no atom moves by over 0.6 Å and the cell's shape strains by at most 12%. The crystal also lies at most 5 kJ for each mole of atoms above its rivals, or, if the compound without additives already lies above its own rivals, at most 5 kJ more than that.", "volume_cubic_angstrom_per_atom": 12.668, "density_g_per_cm3": 9.533, "structure_before_relaxing": {"cell_angstrom": [[5.3357, 0.0, 0.0], [-2.6678, 4.6209, 0.0], [0.0, 0.0, 4.2244]], "symbols": ["In", "In", "Ni", "Ni", "Ni", "Ni", "Ni", "Ni"], "fractional_positions": [[0.66667, 0.33333, 0.25], [0.33333, 0.66667, 0.75], [0.15677, 0.31354, 0.25], [0.68646, 0.84323, 0.25], [0.15677, 0.84323, 0.25], [0.84323, 0.68646, 0.75], [0.31354, 0.15677, 0.75], [0.84323, 0.15677, 0.75]]}, "structure_after_relaxing": {"cell_angstrom": [[5.2871, 0.0, 0.0], [-2.6436, 4.5788, 0.0], [0.0, 0.0, 4.1862]], "symbols": ["In", "In", "Ni", "Ni", "Ni", "Ni", "Ni", "Ni"], "fractional_positions": [[0.66667, 0.33333, 0.25], [0.33333, 0.66667, 0.75], [0.15604, 0.31209, 0.25], [0.68791, 0.84396, 0.25], [0.15604, 0.84396, 0.25], [0.84396, 0.68791, 0.75], [0.31209, 0.15604, 0.75], [0.84396, 0.15604, 0.75]]}, "moments_from_a_parallel_start_bohr_magnetons": [-0.02, -0.02, 0.34, 0.34, 0.34, 0.34, 0.34, 0.34], "unused_percentage": "Where the design's additive is \"none\", nothing is added, and the percentage beside it has no effect.", "run_times": ["r²SCAN relaxation of the cell, 2 runs (8 atoms): 68 to 170 s each on 16 vCPUs (AMD EPYC)."]}